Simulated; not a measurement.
{"material": "amorphous Ti₆₃Al₂₀La₁₇ oxide", "family": "optical oxide films and glasses", "design": {"base": "Ti", "second": "La", "second_percent": 17, "third": "Al", "third_percent": 20, "fourth": null, "fourth_percent": 0}, "nominal_atomic_percent": {"Al": 7.1, "La": 6.04, "O": 64.48, "Ti": 22.38}, "method": "The learned potential PET-MAD-S 1.6 cooled 6 melts of about 100 atoms (starting temperature 2800 to 3500 K) at 62 to 78 K/ps, with its pressure corrected to DFT's, to 45% of their starting temperature, and then to 300 K in a few ps. r²SCAN+rVV10 then relaxed each glass's atoms and volume at 0 K. Springs kept the hot anions from pairing. So fast a quench leaves more disorder than a real glass has, and the composition may really crystallise or unmix. VASP then calculated the cells in r²SCAN+rVV10 at one k-point, without spin. A learned potential proposes how the ions follow a strain or a field, and directions in which it slides are pinned. That can leave one cell's modulus a fifth too high. The moduli are Voigt's averages, an upper bound. Neighbours are counted within 1.32 times the cation's usual distance to its three nearest anions, and their means are over the cations. The mean bond length averages each kind of bond's median. The formation energy is from the elements' crystals and molecules, with no correction. The electrons' responses are plain r²SCAN's. The spectrum is of independent electrons on a finer mesh, with the empty bands raised by HSE06's shift. Tauc's line is fitted where α is 30,000 to 200,000 per cm, and no gap is given where it ends well below the cells' lowest transitions. The index is at 633 nm, from ε∞ in a finite field, with that spectrum's dispersion.", "check_against_measurements": {"summary": "Against measurements on dense films and bulk glasses of oxides and oxynitrides, this method's mean error, and its root-mean-square error in a change, were: density 1% low and 5% (45 cases); Young's modulus 18% low and 21% (29 cases); index 1% high and 3% (34 cases); dielectric constant κ 3% low and 37% (76 cases); Tauc gap 13% low and 23% (31 cases, and 1 with no value). Over amorphous materials of all sorts, they were 1% high and 2% for 50 bond lengths, and 1% high and 13% for 53 coordination numbers. No formation energy or thermal conductivity was compared.", "properties": {"density": {"bar": "met", "least_change_taken_as_resolved": "12%"}, "Young's modulus": {"bar": "missed, with an error in a change of 21% (23% among films), against a bar of 11% and 64% for predicting no change", "least_change_taken_as_resolved": "26%"}, "refractive index": {"bar": "missed, with an error in a change of 4.1% among films, against a bar of 3.5% and 19% for predicting no change", "least_change_taken_as_resolved": "7%"}, "dielectric constant κ": {"bar": "missed, with an error in a change of 37% (45% among films), against a bar of 15% and 90% for predicting no change", "least_change_taken_as_resolved": "57%"}, "Tauc gap": {"bar": "missed, with an error in a change of 23%, against a bar of 9% and 39% for predicting no change", "least_change_taken_as_resolved": "26%"}, "mean bond length": {"bar": "missed, with an error in a change of 2.7% among films, against a bar of 2% and 22% for predicting no change", "least_change_taken_as_resolved": "4%"}, "mean coordination number": {"bar": "missed, with an error in a change of 13% (15% among films), against a bar of 10% and 69% for predicting no change", "least_change_taken_as_resolved": "17%"}}}, "density_g_per_cm3": {"mean": 4.355, "standard_error": 0.038, "cells": 6}, "youngs_modulus_gpa": {"mean": 125.795, "standard_error": 4.699, "cells": 5}, "refractive_index": {"mean": 2.202, "standard_error": 0.017, "cells": 4}, "static_dielectric_constant": {"mean": 24.589, "standard_error": 1.266, "cells": 4}, "tauc_gap_ev": {"mean": 4.279, "standard_error": 0.069, "cells": 4}, "mean_coordination": {"mean": 5.83, "standard_error": 0.073, "cells": 6}, "mean_bond_length_angstrom": {"mean": 2.064, "standard_error": 0.005, "cells": 6}, "formation_energy_ev_per_atom": {"mean": -3.399, "standard_error": 0.005, "cells": 6}, "neighbours": {"Al": {"O": {"number": 4.81, "median_distance_angstrom": 1.83}}, "La": {"O": {"number": 8.306, "median_distance_angstrom": 2.533}}, "O": {"Al": {"number": 0.525, "median_distance_angstrom": 1.83}, "La": {"number": 0.777, "median_distance_angstrom": 2.533}, "Ti": {"number": 1.909, "median_distance_angstrom": 1.937}}, "Ti": {"O": {"number": 5.485, "median_distance_angstrom": 1.937}}}, "spectrum": {"note": "Near and below the gap it includes the defect states that so fast a quench leaves.", "photon_energy_ev": [3.3, 3.8, 4.3, 4.8, 5.3, 5.8, 6.3, 6.8, 7.3], "epsilon_2": [0.0, 0.001, 0.086, 0.959, 3.233, 4.913, 5.338, 5.143, 5.011]}, "notes_on_the_results": {"remarks": ["Cell 3 gave no elastic constants. They came out unstable, which this method's noise can cause.", "HSE06's highest filled and lowest empty levels at Γ, which may be a defect's, lie 4.29, 3.83, 4.34, 4.30 eV apart in the cells. It puts the six levels on each side of the gap 1.21 eV further apart, on average, than r²SCAN does.", "Tauc's line is fitted to the cells' mean r²SCAN spectrum of independent electrons, raised by that much, where α is 30,000 to 200,000 cm⁻¹. α first reaches 10,000 cm⁻¹ at 4.35 eV and 100,000 cm⁻¹ at 4.85 eV.", "The cells' own indices are 2.204, 2.223, 2.151, 2.228, and those cells' mean density is 4.375 g/cm³."]}, "run_times": ["melt and quench on the learned potential PET-MAD-S 1.6 (with VASP's single points, to correct its pressure), 6 runs (96 to 104 atoms): 6,182 to 9,542 s each on 4 vCPUs (AMD EPYC).", "r²SCAN+rVV10 relaxation in VASP, 6 runs (96 to 104 atoms): 351 to 3,148 s each on 16 vCPUs (AMD EPYC, Intel Xeon).", "r²SCAN response to a field in VASP, 4 runs (96 to 104 atoms): 1,305 to 3,093 s each on 16 vCPUs (AMD EPYC, Intel Xeon).", "r²SCAN+rVV10 force constants in VASP, 4 runs (96 to 104 atoms): 618 to 1,319 s each on 16 vCPUs (AMD EPYC, Intel Xeon).", "r²SCAN+rVV10 elastic constants in VASP, 5 runs (96 to 104 atoms): 961 to 2,572 s each on 16 vCPUs (AMD EPYC, Intel Xeon).", "HSE06 levels in VASP, 4 runs (96 to 104 atoms): 373 to 518 s each on 16 vCPUs (AMD EPYC, Intel Xeon).", "r²SCAN optical spectrum in VASP, 4 runs (96 to 104 atoms): 885 to 1,397 s each on 16 vCPUs (AMD EPYC, Intel Xeon).", "r²SCAN+rVV10 elastic constants in VASP, with no result: 2,228 s on 16 vCPUs (AMD EPYC)."]}